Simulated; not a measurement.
{"formula": "CmMnSbO", "space_group": "P4/nmm", "property": "Mössbauer parameters", "of": {"nucleus": "121Sb"}, "method": {"name": "r²SCAN", "program": "dft", "known_error": "In our tests its isomer shifts missed 16 measured ones by 0.5 mm/s on average, and its quadrupole couplings missed 83 measured ones of various elements, three of them Sb's, by 10% in the median."}, "notes": ["The parameters are for atoms at rest. Velocities are for the γ ray of 37.13 keV. The coupling is eQVzz, for the ground level's tabulated quadrupole moment Q of −543 mb (Stone, IAEA, INDC(NDS)-0833, 2021).", "The hyperfine field rests on the calculated magnetic order, leaves out its orbital and dipolar parts, and isn't given as a value. At Sb in Pd₂MnSb it was 15% too large (Phys. Rev. C 13, OSTI 7362589).", "The isomer shift is against InSb, from the density at the nucleus by a straight line that is fitted to the measured shifts of 16 sites. In our tests that line put InSb itself at +0.47 mm/s, and not at zero. How well it ranks similar crystals hasn't been tested.", "Spin–orbit coupling is left out, which can move the gradients at and beside Cm and Sb. In our tests it moved some heavy elements' by next to nothing, and Bi's in Bi₂Se₃ by over half.", "The gradients are those of the magnetic state, whose order, uneven filling of the orbitals or slight distortion can give a site a gradient or an asymmetry that the structure's symmetry forbids.", "The remaining notes are on the crystal's structure and ground state.", "Nearly all the compounds of Cm from which the hull is built are copies of like elements' compounds, so a missing competing phase is likelier than usual.", "r²SCAN can choose the wrong magnetic order, or give one to a crystal that really has none."], "caution": "The crystal's structure or ground state is in some doubt; see the notes after the results.", "values": {"sites": {"Sb": {"isomer_shift_mm_per_s": 1.23, "quadrupole_coupling_mm_per_s": 1.3, "Vzz_1e21_V_per_m2": -2.96, "asymmetry": 0.12, "Vzz_axis": "along c", "contact_hyperfine_field_T": null}}}, "structure": {"origin_choice": 2, "cell": {"a": 4.138, "c": 9.503}, "sites": [["Cm", "2c", 0.25, 0.25, 0.3833], ["Mn", "2a", 0.75, 0.25, 0], ["Sb", "2c", 0.25, 0.25, 0.8153], ["O", "2b", 0.75, 0.25, 0.5]], "relaxed_in": "r²SCAN", "starting_structure": "a guess, made by putting other elements into another crystal's structure, with its cell estimated from like compounds, by learned potentials and a fit to DFT's volumes"}, "ground_state": {"method": "r²SCAN", "program": "dft", "energy_above_hull_meV_per_atom": 0, "magnetic_order": "antiferromagnetic", "kind_of_order_is_decided_in_this_method": false}, "notes_on_the_results": {"notes": ["At Sb the calculation gives a contact hyperfine field of size 0.1 T.", "By Löwdin's projections, Sb's valence shell holds 1.63 s and 4.20 p electrons, of which the p orbital along the axis of Vzz holds 1.41 electrons, and the two across it 1.39 each on average. These counts move charge from anions to cations, so they compare only between sites with like neighbours, and to about 0.03 electron. In our tests an imbalance of under 0.2 electron followed the gradient poorly. In a few test crystals an s electron was worth about −19 mm/s of shift, and a p electron +1.", "The remaining notes are on the crystal's structure and ground state.", "Without a U, the gap in r²SCAN of a compound with moments on an open d shell can be several times too narrow.", "Its orders lie further apart than couplings of spins could put them, mostly by their fillings of the 5f orbitals, so the order is in doubt."]}, "run_times": {"this_property": ["r²SCAN single point with electric field gradients (8 atoms, 252 k-points, spin-polarised): 94 s on 4 vCPUs (Intel Xeon).", "r²SCAN single point (8 atoms, 252 k-points, spin-polarised): 96 s on 4 vCPUs (Intel Xeon).", "Together these used 13 vCPU-minutes."]}}